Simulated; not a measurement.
{"series": "A free film of a compound in the phase polar orthorhombic (Pca2₁) with (100) faces, 6 layers of cations thick, in a 1×2 cell, at its crystal's own lattice, bare, doped with 1 × (2 Y for the host's cation and 1 O vacancy) in the cell", "what_changes": "the compound", "about": "These values are gathered from the members' own records, and the series may have further members that aren't given here. A pair of members is compared in the methods that have both. The methods disagree on it if two put it in opposite orders, each by more than any stated margin, and it's otherwise too close to tell if one is within that margin. Signs are counted likewise. A percentage is null where the mean size is within the margin. Agreement between methods doesn't show that they're right.", "quantities": [{"quantity": "the segregation energy from the middle to the top layer, in eV for each atom of the first-named dopant", "methods_and_checks": ["Single points, in VASP unless another code is named, on r²SCAN+rVV10 structures that the learned potential PET-MAD searched, at 0 K with static nuclei. One-shot HSE06 is HSE06's energy and levels on r²SCAN+rVV10's orbitals, without self-consistency. Each member is in the lowest form that was found to keep its phase and its dopants' depth, and their sites in those needn't be alike. r²SCAN+rVV10's segregation energies, against 4 estimated from annealed surfaces (Y in ZrO2 and Al2O3, Ca in MgO and Mg in Al2O3): 143% off on average (our mark is 50%), and 3 are too large in size; 4 of 4 have the right sign. This missed our marks. Their trends across dopants, and the solution energies, are unchecked. A search with twice the effort, from another seed, found a lower form, by over 0.05 eV a cell, in 3 of 35 of the dopants' depths that keep their phase. The largest gain was 1.05 eV a cell, or 70% of their mean solution energy."], "members": [{"member": "HfO2", "note": "Its record lists doubts. With the dopants in the middle, the bonds of a face's layer change by 0.33 Å, though the film passes our mark, so the values that count from it include that rearrangement.", "r²SCAN+rVV10": -0.665, "r²SCAN": -0.588, "PBEsol": -0.545, "LDA": -0.632, "one-shot HSE06": -0.52}, {"member": "ZrO2", "note": "Its record lists doubts. With the dopants in the middle, the bonds of a face's layer change by 0.35 Å, though the film passes our mark, so the values that count from it include that rearrangement.", "r²SCAN+rVV10": -0.443, "r²SCAN": -0.379, "PBEsol": -0.378, "LDA": -0.481, "one-shot HSE06": -0.345}, {"member": "Hf0.5Zr0.5O2", "note": "Its record lists doubts. With the dopants in the middle, the bonds of a face's layer change by 0.36 Å, though the film passes our mark, so the values that count from it include that rearrangement.", "r²SCAN+rVV10": -0.515, "r²SCAN": -0.434, "PBEsol": -0.434, "LDA": -0.527, "one-shot HSE06": -0.378}], "agreement": {"margin": 0.03, "all methods": {"on_each_member's_sign": {"agree": 3, "disagree": 0}, "on_each_pair's_order": {"agree": 3, "disagree": 0}}, "r²SCAN against r²SCAN+rVV10": {"on_each_member's_sign": {"agree": 3, "disagree": 0}, "on_each_pair's_order": {"agree": 3, "disagree": 0}, "mean_difference": 0.074, "mean_absolute_difference_as_percent_of_the_mean_size": 13.7, "mean_absolute_difference_in_changes_between_members_as_percent_of_their_mean_size": 7.7}, "PBEsol against r²SCAN+rVV10": {"on_each_member's_sign": {"agree": 3, "disagree": 0}, "on_each_pair's_order": {"agree": 3, "disagree": 0}, "mean_difference": 0.0887, "mean_absolute_difference_as_percent_of_the_mean_size": 16.4, "mean_absolute_difference_in_changes_between_members_as_percent_of_their_mean_size": 24.8}, "LDA against r²SCAN+rVV10": {"on_each_member's_sign": {"agree": 3, "disagree": 0}, "on_each_pair's_order": {"agree": 3, "disagree": 0}, "mean_difference": -0.00567, "mean_absolute_difference_as_percent_of_the_mean_size": 5.1, "mean_absolute_difference_in_changes_between_members_as_percent_of_their_mean_size": 32.0}, "one-shot HSE06 against r²SCAN+rVV10": {"on_each_member's_sign": {"agree": 3, "disagree": 0}, "on_each_pair's_order": {"agree": 3, "disagree": 0}, "mean_difference": 0.127, "mean_absolute_difference_as_percent_of_the_mean_size": 23.4, "mean_absolute_difference_in_changes_between_members_as_percent_of_their_mean_size": 21.2}}}, {"quantity": "the segregation energy from the middle to the second layer, in eV for each atom of the first-named dopant", "methods_and_checks": ["Single points, in VASP unless another code is named, on r²SCAN+rVV10 structures that the learned potential PET-MAD searched, at 0 K with static nuclei. One-shot HSE06 is HSE06's energy and levels on r²SCAN+rVV10's orbitals, without self-consistency. Each member is in the lowest form that was found to keep its phase and its dopants' depth, and their sites in those needn't be alike. r²SCAN+rVV10's segregation energies, against 4 estimated from annealed surfaces (Y in ZrO2 and Al2O3, Ca in MgO and Mg in Al2O3): 143% off on average (our mark is 50%), and 3 are too large in size; 4 of 4 have the right sign. This missed our marks. Their trends across dopants, and the solution energies, are unchecked. A search with twice the effort, from another seed, found a lower form, by over 0.05 eV a cell, in 3 of 35 of the dopants' depths that keep their phase. The largest gain was 1.05 eV a cell, or 70% of their mean solution energy."], "members": [{"member": "HfO2", "note": "Its record lists doubts. With the dopants in the middle, the bonds of a face's layer change by 0.33 Å, though the film passes our mark, so the values that count from it include that rearrangement.", "r²SCAN+rVV10": -0.649, "r²SCAN": -0.655, "PBEsol": -0.654, "LDA": -0.643, "one-shot HSE06": -0.684}, {"member": "ZrO2", "note": "Its record lists doubts. With the dopants in the middle, the bonds of a face's layer change by 0.35 Å, though the film passes our mark, so the values that count from it include that rearrangement.", "r²SCAN+rVV10": -0.466, "r²SCAN": -0.479, "PBEsol": -0.52, "LDA": -0.494, "one-shot HSE06": -0.542}, {"member": "Hf0.5Zr0.5O2", "note": "Its record lists doubts. With the dopants in the middle, the bonds of a face's layer change by 0.36 Å, though the film passes our mark, so the values that count from it include that rearrangement.", "r²SCAN+rVV10": -0.447, "r²SCAN": -0.453, "PBEsol": -0.495, "LDA": -0.465, "one-shot HSE06": -0.507}], "agreement": {"margin": 0.03, "all methods": {"on_each_member's_sign": {"agree": 3, "disagree": 0}, "on_each_pair's_order": {"agree": 2, "disagree": 0, "too_close_to_tell": 1}}, "r²SCAN against r²SCAN+rVV10": {"on_each_member's_sign": {"agree": 3, "disagree": 0}, "on_each_pair's_order": {"agree": 2, "disagree": 0, "too_close_to_tell": 1}, "mean_difference": -0.00833, "mean_absolute_difference_as_percent_of_the_mean_size": 1.6, "mean_absolute_difference_in_changes_between_members_as_percent_of_their_mean_size": 3.5}, "PBEsol against r²SCAN+rVV10": {"on_each_member's_sign": {"agree": 3, "disagree": 0}, "on_each_pair's_order": {"agree": 2, "disagree": 0, "too_close_to_tell": 1}, "mean_difference": -0.0357, "mean_absolute_difference_as_percent_of_the_mean_size": 6.9, "mean_absolute_difference_in_changes_between_members_as_percent_of_their_mean_size": 24.3}, "LDA against r²SCAN+rVV10": {"on_each_member's_sign": {"agree": 3, "disagree": 0}, "on_each_pair's_order": {"agree": 2, "disagree": 0, "too_close_to_tell": 1}, "mean_difference": -0.0133, "mean_absolute_difference_as_percent_of_the_mean_size": 3.3, "mean_absolute_difference_in_changes_between_members_as_percent_of_their_mean_size": 16.8}, "one-shot HSE06 against r²SCAN+rVV10": {"on_each_member's_sign": {"agree": 3, "disagree": 0}, "on_each_pair's_order": {"agree": 2, "disagree": 0, "too_close_to_tell": 1}, "mean_difference": -0.057, "mean_absolute_difference_as_percent_of_the_mean_size": 10.9, "mean_absolute_difference_in_changes_between_members_as_percent_of_their_mean_size": 20.3}}}, {"quantity": "the segregation energy from the second to the top layer, in eV for each atom of the first-named dopant", "methods_and_checks": ["Single points, in VASP unless another code is named, on r²SCAN+rVV10 structures that the learned potential PET-MAD searched, at 0 K with static nuclei. One-shot HSE06 is HSE06's energy and levels on r²SCAN+rVV10's orbitals, without self-consistency. Each member is in the lowest form that was found to keep its phase and its dopants' depth, and their sites in those needn't be alike. r²SCAN+rVV10's segregation energies, against 4 estimated from annealed surfaces (Y in ZrO2 and Al2O3, Ca in MgO and Mg in Al2O3): 143% off on average (our mark is 50%), and 3 are too large in size; 4 of 4 have the right sign. This missed our marks. Their trends across dopants, and the solution energies, are unchecked. A search with twice the effort, from another seed, found a lower form, by over 0.05 eV a cell, in 3 of 35 of the dopants' depths that keep their phase. The largest gain was 1.05 eV a cell, or 70% of their mean solution energy."], "members": [{"member": "HfO2", "note": "Its record lists doubts. With the dopants in the middle, the bonds of a face's layer change by 0.33 Å, though the film passes our mark, so the values that count from it include that rearrangement.", "r²SCAN+rVV10": -0.017, "r²SCAN": 0.067, "PBEsol": 0.109, "LDA": 0.011, "one-shot HSE06": 0.164}, {"member": "ZrO2", "note": "Its record lists doubts. With the dopants in the middle, the bonds of a face's layer change by 0.35 Å, though the film passes our mark, so the values that count from it include that rearrangement.", "r²SCAN+rVV10": 0.023, "r²SCAN": 0.1, "PBEsol": 0.142, "LDA": 0.014, "one-shot HSE06": 0.197}, {"member": "Hf0.5Zr0.5O2", "note": "Its record lists doubts. With the dopants in the middle, the bonds of a face's layer change by 0.36 Å, though the film passes our mark, so the values that count from it include that rearrangement.", "r²SCAN+rVV10": -0.069, "r²SCAN": 0.019, "PBEsol": 0.061, "LDA": -0.062, "one-shot HSE06": 0.129}], "agreement": {"margin": 0.03, "all methods": {"on_each_member's_sign": {"agree": 0, "disagree": 1, "too_close_to_tell": 2}, "on_each_pair's_order": {"agree": 2, "disagree": 0, "too_close_to_tell": 1}}, "r²SCAN against r²SCAN+rVV10": {"on_each_member's_sign": {"agree": 0, "disagree": 0, "too_close_to_tell": 3}, "on_each_pair's_order": {"agree": 3, "disagree": 0}, "mean_difference": 0.083, "mean_absolute_difference_as_percent_of_the_mean_size": 228.4, "mean_absolute_difference_in_changes_between_members_as_percent_of_their_mean_size": 12.0}, "PBEsol against r²SCAN+rVV10": {"on_each_member's_sign": {"agree": 0, "disagree": 1, "too_close_to_tell": 2}, "on_each_pair's_order": {"agree": 3, "disagree": 0}, "mean_difference": 0.125, "mean_absolute_difference_as_percent_of_the_mean_size": 344.0, "mean_absolute_difference_in_changes_between_members_as_percent_of_their_mean_size": 12.0}, "LDA against r²SCAN+rVV10": {"on_each_member's_sign": {"agree": 1, "disagree": 0, "too_close_to_tell": 2}, "on_each_pair's_order": {"agree": 2, "disagree": 0, "too_close_to_tell": 1}, "mean_difference": 0.00867, "mean_absolute_difference_as_percent_of_the_mean_size": 40.4, "mean_absolute_difference_in_changes_between_members_as_percent_of_their_mean_size": 40.2}, "one-shot HSE06 against r²SCAN+rVV10": {"on_each_member's_sign": {"agree": 0, "disagree": 1, "too_close_to_tell": 2}, "on_each_pair's_order": {"agree": 3, "disagree": 0}, "mean_difference": 0.184, "mean_absolute_difference_as_percent_of_the_mean_size": 507.3, "mean_absolute_difference_in_changes_between_members_as_percent_of_their_mean_size": 26.1}}}, {"quantity": "the solution energy in the middle, against the dopants' and the host's own compounds, in eV for each atom of the first-named dopant", "methods_and_checks": ["Single points, in VASP unless another code is named, on r²SCAN+rVV10 structures that the learned potential PET-MAD searched, at 0 K with static nuclei. One-shot HSE06 is HSE06's energy and levels on r²SCAN+rVV10's orbitals, without self-consistency. Each member is in the lowest form that was found to keep its phase and its dopants' depth, and their sites in those needn't be alike. r²SCAN+rVV10's segregation energies, against 4 estimated from annealed surfaces (Y in ZrO2 and Al2O3, Ca in MgO and Mg in Al2O3): 143% off on average (our mark is 50%), and 3 are too large in size; 4 of 4 have the right sign. This missed our marks. Their trends across dopants, and the solution energies, are unchecked. A search with twice the effort, from another seed, found a lower form, by over 0.05 eV a cell, in 3 of 35 of the dopants' depths that keep their phase. The largest gain was 1.05 eV a cell, or 70% of their mean solution energy."], "members": [{"member": "HfO2", "note": "Its record lists doubts. With the dopants in the middle, the bonds of a face's layer change by 0.33 Å, though the film passes our mark, so the values that count from it include that rearrangement.", "r²SCAN+rVV10": 0.747, "r²SCAN": 0.744, "PBEsol": 0.634, "LDA": 0.562, "one-shot HSE06": 0.703}, {"member": "ZrO2", "note": "Its record lists doubts. With the dopants in the middle, the bonds of a face's layer change by 0.35 Å, though the film passes our mark, so the values that count from it include that rearrangement.", "r²SCAN+rVV10": 0.654, "r²SCAN": 0.658, "PBEsol": 0.531, "LDA": 0.467, "one-shot HSE06": 0.611}, {"member": "Hf0.5Zr0.5O2", "note": "Its record lists doubts. With the dopants in the middle, the bonds of a face's layer change by 0.36 Å, though the film passes our mark, so the values that count from it include that rearrangement.", "r²SCAN+rVV10": 0.623, "r²SCAN": 0.624, "PBEsol": 0.515, "LDA": 0.444, "one-shot HSE06": 0.586}], "agreement": {"margin": 0.03, "all methods": {"on_each_member's_sign": {"agree": 3, "disagree": 0}, "on_each_pair's_order": {"agree": 2, "disagree": 0, "too_close_to_tell": 1}}, "r²SCAN against r²SCAN+rVV10": {"on_each_member's_sign": {"agree": 3, "disagree": 0}, "on_each_pair's_order": {"agree": 3, "disagree": 0}, "mean_difference": 0.000667, "mean_absolute_difference_as_percent_of_the_mean_size": 0.4, "mean_absolute_difference_in_changes_between_members_as_percent_of_their_mean_size": 5.6}, "PBEsol against r²SCAN+rVV10": {"on_each_member's_sign": {"agree": 3, "disagree": 0}, "on_each_pair's_order": {"agree": 2, "disagree": 0, "too_close_to_tell": 1}, "mean_difference": -0.115, "mean_absolute_difference_as_percent_of_the_mean_size": 17.0, "mean_absolute_difference_in_changes_between_members_as_percent_of_their_mean_size": 12.1}, "LDA against r²SCAN+rVV10": {"on_each_member's_sign": {"agree": 3, "disagree": 0}, "on_each_pair's_order": {"agree": 2, "disagree": 0, "too_close_to_tell": 1}, "mean_difference": -0.184, "mean_absolute_difference_as_percent_of_the_mean_size": 27.2, "mean_absolute_difference_in_changes_between_members_as_percent_of_their_mean_size": 6.5}, "one-shot HSE06 against r²SCAN+rVV10": {"on_each_member's_sign": {"agree": 3, "disagree": 0}, "on_each_pair's_order": {"agree": 2, "disagree": 0, "too_close_to_tell": 1}, "mean_difference": -0.0413, "mean_absolute_difference_as_percent_of_the_mean_size": 6.1, "mean_absolute_difference_in_changes_between_members_as_percent_of_their_mean_size": 5.6}}}, {"quantity": "the solution energy in the top layer, against the dopants' and the host's own compounds, in eV for each atom of the first-named dopant", "methods_and_checks": ["Single points, in VASP unless another code is named, on r²SCAN+rVV10 structures that the learned potential PET-MAD searched, at 0 K with static nuclei. One-shot HSE06 is HSE06's energy and levels on r²SCAN+rVV10's orbitals, without self-consistency. Each member is in the lowest form that was found to keep its phase and its dopants' depth, and their sites in those needn't be alike. r²SCAN+rVV10's segregation energies, against 4 estimated from annealed surfaces (Y in ZrO2 and Al2O3, Ca in MgO and Mg in Al2O3): 143% off on average (our mark is 50%), and 3 are too large in size; 4 of 4 have the right sign. This missed our marks. Their trends across dopants, and the solution energies, are unchecked. A search with twice the effort, from another seed, found a lower form, by over 0.05 eV a cell, in 3 of 35 of the dopants' depths that keep their phase. The largest gain was 1.05 eV a cell, or 70% of their mean solution energy."], "members": [{"member": "HfO2", "note": "Its record lists doubts. With the dopants in the middle, the bonds of a face's layer change by 0.33 Å, though the film passes our mark, so the values that count from it include that rearrangement.", "r²SCAN+rVV10": 0.081, "r²SCAN": 0.157, "PBEsol": 0.089, "LDA": -0.07, "one-shot HSE06": 0.184}, {"member": "ZrO2", "note": "Its record lists doubts. With the dopants in the middle, the bonds of a face's layer change by 0.35 Å, though the film passes our mark, so the values that count from it include that rearrangement.", "r²SCAN+rVV10": 0.211, "r²SCAN": 0.279, "PBEsol": 0.153, "LDA": -0.014, "one-shot HSE06": 0.265}, {"member": "Hf0.5Zr0.5O2", "note": "Its record lists doubts. With the dopants in the middle, the bonds of a face's layer change by 0.36 Å, though the film passes our mark, so the values that count from it include that rearrangement.", "r²SCAN+rVV10": 0.108, "r²SCAN": 0.19, "PBEsol": 0.082, "LDA": -0.083, "one-shot HSE06": 0.209}], "agreement": {"margin": 0.03, "all methods": {"on_each_member's_sign": {"agree": 0, "disagree": 2, "too_close_to_tell": 1}, "on_each_pair's_order": {"agree": 2, "disagree": 0, "too_close_to_tell": 1}}, "r²SCAN against r²SCAN+rVV10": {"on_each_member's_sign": {"agree": 3, "disagree": 0}, "on_each_pair's_order": {"agree": 2, "disagree": 0, "too_close_to_tell": 1}, "mean_difference": 0.0753, "mean_absolute_difference_as_percent_of_the_mean_size": 56.5, "mean_absolute_difference_in_changes_between_members_as_percent_of_their_mean_size": 10.8}, "PBEsol against r²SCAN+rVV10": {"on_each_member's_sign": {"agree": 3, "disagree": 0}, "on_each_pair's_order": {"agree": 2, "disagree": 0, "too_close_to_tell": 1}, "mean_difference": -0.0253, "mean_absolute_difference_as_percent_of_the_mean_size": 23.0, "mean_absolute_difference_in_changes_between_members_as_percent_of_their_mean_size": 50.8}, "LDA against r²SCAN+rVV10": {"on_each_member's_sign": {"agree": 0, "disagree": 2, "too_close_to_tell": 1}, "on_each_pair's_order": {"agree": 2, "disagree": 0, "too_close_to_tell": 1}, "mean_difference": -0.189, "mean_absolute_difference_as_percent_of_the_mean_size": 141.8, "mean_absolute_difference_in_changes_between_members_as_percent_of_their_mean_size": 56.9}, "one-shot HSE06 against r²SCAN+rVV10": {"on_each_member's_sign": {"agree": 3, "disagree": 0}, "on_each_pair's_order": {"agree": 2, "disagree": 0, "too_close_to_tell": 1}, "mean_difference": 0.086, "mean_absolute_difference_as_percent_of_the_mean_size": 64.5, "mean_absolute_difference_in_changes_between_members_as_percent_of_their_mean_size": 37.7}}}, {"quantity": "the change in the top's vacuum level over the bottom's, with the dopants in the top layer, in eV", "methods_and_checks": ["Single points, in VASP unless another code is named, on r²SCAN+rVV10 structures that the learned potential PET-MAD searched, at 0 K with static nuclei. One-shot HSE06 is HSE06's energy and levels on r²SCAN+rVV10's orbitals, without self-consistency. Each member is in the lowest form that was found to keep its phase and its dopants' depth, and their sites in those needn't be alike. It hasn't been checked against measurements. A search with twice the effort, from another seed, found a lower form, by over 0.05 eV a cell, in 3 of 35 of the dopants' depths that keep their phase. The largest gain was 1.05 eV a cell, or 70% of their mean solution energy. A doped film often has several nearly tied forms, and which is lowest can change the vacuum's step by 1 eV, or as much as its whole size."], "members": [{"member": "HfO2", "note": "Its record lists doubts. With the dopants in the middle, the bonds of a face's layer change by 0.33 Å, though the film passes our mark, so the values that count from it include that rearrangement.", "r²SCAN+rVV10": -1.19, "r²SCAN": -1.2, "PBEsol": -1.15, "LDA": -1.14}, {"member": "ZrO2", "note": "Its record lists doubts. With the dopants in the middle, the bonds of a face's layer change by 0.35 Å, though the film passes our mark, so the values that count from it include that rearrangement.", "r²SCAN+rVV10": -1.1, "r²SCAN": -1.11, "PBEsol": -1.06, "LDA": -1.05}, {"member": "Hf0.5Zr0.5O2", "note": "Its record lists doubts. With the dopants in the middle, the bonds of a face's layer change by 0.36 Å, though the film passes our mark, so the values that count from it include that rearrangement.", "r²SCAN+rVV10": -1.22, "r²SCAN": -1.22, "PBEsol": -1.17, "LDA": -1.16}], "agreement": {"margin": 0.05, "all methods": {"on_each_member's_sign": {"agree": 3, "disagree": 0}, "on_each_pair's_order": {"agree": 2, "disagree": 0, "too_close_to_tell": 1}}, "r²SCAN against r²SCAN+rVV10": {"on_each_member's_sign": {"agree": 3, "disagree": 0}, "on_each_pair's_order": {"agree": 2, "disagree": 0, "too_close_to_tell": 1}, "mean_difference": -0.00667, "mean_absolute_difference_as_percent_of_the_mean_size": 0.6, "mean_absolute_difference_in_changes_between_members_as_percent_of_their_mean_size": 8.3}, "PBEsol against r²SCAN+rVV10": {"on_each_member's_sign": {"agree": 3, "disagree": 0}, "on_each_pair's_order": {"agree": 2, "disagree": 0, "too_close_to_tell": 1}, "mean_difference": 0.0433, "mean_absolute_difference_as_percent_of_the_mean_size": 3.7, "mean_absolute_difference_in_changes_between_members_as_percent_of_their_mean_size": 8.3}, "LDA against r²SCAN+rVV10": {"on_each_member's_sign": {"agree": 3, "disagree": 0}, "on_each_pair's_order": {"agree": 2, "disagree": 0, "too_close_to_tell": 1}, "mean_difference": 0.0533, "mean_absolute_difference_as_percent_of_the_mean_size": 4.6, "mean_absolute_difference_in_changes_between_members_as_percent_of_their_mean_size": 8.3}}}]}